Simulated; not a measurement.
{"formula": "CaCuZnAl", "space_group": "R3m", "property": "relaxed structure and formation energy", "method": {"name": "r²SCAN", "program": "dft", "known_error": "On alloys and other crystals with few anions or none in our tests, it missed measured formation enthalpies by 0.05 eV per atom and volumes by 1.5% on average. Its competing phases and elements may have used any of our builds. Put on one zero, their energies agreed within 0.13 meV per atom in nine of ten, but about one magnetic run in fifty ended in another state."}, "notes": ["A learned potential took the relaxation's first steps, and DFT finished it. No distortion of lower symmetry was looked for, except any that an order of spins or orbitals brings, so the crystal may be unstable against one.", "The hull is built from a list of measured and predicted phases of these elements, in the same method. Most of those were relaxed by a learned potential and then loosely by DFT, which in a few left the potential's cell as it was.", "In our tests the cohesive energies of 22 transition metals missed by 0.4 eV per atom on average, and a compound carries its elements' errors in proportion.", "The states at the Fermi level are averaged over about 0.1 eV.", "The formation energy is relative to fcc Ca, fcc Cu, hcp Zn and fcc Al.", "Our list of phases has no other structure of this formula, so none was compared."], "structure": {"cell": {"a": 4.258, "c": 15.322}, "sites": [["Ca", "3a", 0, 0, 0], ["Cu", "3a", 0, 0, 0.1904], ["Zn", "3a", 0, 0, 0.8021], ["Al", "3a", 0, 0, 0.5153]], "relaxed_in": "r²SCAN", "before_relaxation": {"source": "a calculated one from the Alexandria database", "space_group": "R3m", "cell": {"a": 4.309, "c": 15.242}, "sites": [["Ca", "3a", 0, 0, 0], ["Cu", "3a", 0, 0, 0.1932], ["Zn", "3a", 0, 0, 0.8003], ["Al", "3a", 0, 0, 0.516]]}}, "values": {"formation_energy_eV_per_atom": -0.281, "energy_above_hull_meV_per_atom": 45, "cohesive_energy_eV_per_atom": 3.04, "band_gap_eV": 0.0, "states_at_fermi_level_per_eV_per_atom": 0.38, "unenhanced_sommerfeld_coefficient_mJ_per_K2_per_mol_of_atoms": 0.9, "density_g_per_cm3": 4.06, "volume_Å3_per_atom": 20.05, "magnetic_order": "none", "dimensions_of_bonding": 3, "is_polar": true, "nearest_neighbours_Å": {"Cu–Al": 2.46, "Zn–Al": 2.56, "Ca–Cu": 2.92}, "neighbours": {"Ca": "4 Cu (1 at 2.92 and 3 at 3.29 Å), 4 Zn (1 at 3.03 and 3 at 3.22 Å) and 3 Al at 3.38 Å", "Cu": "3 Al at 2.46 Å, 3 Zn at 2.60 Å and 4 Ca (1 at 2.92 and 3 at 3.29 Å)", "Zn": "3 Al at 2.56 Å, 3 Cu at 2.60 Å and 4 Ca (1 at 3.03 and 3 at 3.22 Å)", "Al": "3 Cu at 2.46 Å, 3 Zn at 2.56 Å and 3 Ca at 3.38 Å"}, "lowest_mixture_of_other_formulas": [{"formula": "CaZn2", "space_group": "Imma", "share_of_atoms": 0.375, "formation_energy_eV_per_atom": -0.318, "structure_is_from": "the Materials Project"}, {"formula": "CaCuAl2", "space_group": "Cmcm", "share_of_atoms": 0.25, "formation_energy_eV_per_atom": -0.362, "structure_is_by_analogy": true}, {"formula": "CaCu2Al", "space_group": "P6_3/mmc", "share_of_atoms": 0.188, "formation_energy_eV_per_atom": -0.279, "structure_is_from": "Alexandria"}, {"formula": "CaCu6Al5", "space_group": "Fddd", "share_of_atoms": 0.188, "formation_energy_eV_per_atom": -0.342, "structure_is_by_analogy": true}], "energy_above_that_mixture_meV_per_atom": 45}, "notes_on_the_results": {"notes": ["No lower state came from starting with parallel spins."]}, "run_times": {"relaxation_and_ground_state": ["The learned potential PET-MAD, first guess at the structure, which DFT may not use (4 atoms): 12 s on 4 vCPUs (Intel Xeon).", "r²SCAN single point, 4 runs (4 atoms): from 6 s (448 k-points, light settings) to 16 s (128 k-points, spin-polarised) on 4 vCPUs (AMD EPYC), summing to 43 s.", "r²SCAN relaxation (4 atoms, 675 k-points, 5 steps): 15 s on 4 vCPUs (AMD EPYC).", "r²SCAN relaxation (4 atoms, 3,125 k-points, 5 steps): 16 s on 16 vCPUs (AMD EPYC).", "r²SCAN single point with band energies (4 atoms, 675 k-points, bands at 264 k-points): 17 s on 4 vCPUs (AMD EPYC).", "Together these used 10 vCPU-minutes."]}}